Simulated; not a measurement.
{"formula": "Cs3AuSe2", "space_group": "R-3c", "property": "electric field gradients and quadrupole couplings", "method": {"name": "r²SCAN+rVV10", "program": "dft", "known_error": "These runs use's own PAW data, which differ from the ground state's."}, "notes": ["The gradients are for atoms at rest. Vzz is the tensor's principal value of largest size. A coupling is the size of eQVzz/h, for the isotope's tabulated quadrupole moment Q (Stone, IAEA, INDC(NDS)-0833, 2021).", "Spin–orbit coupling is left out, which can move the gradients at and beside Au. In our tests it moved some heavy elements' by next to nothing, and Bi's in Bi₂Se₃ by over half.", "The remaining notes are on the crystal's structure and ground state.", "The gap in r²SCAN+rVV10 is typically 20 to 30% too narrow, by our tests.", "With spin–orbit coupling a gap in r²SCAN+rVV10 is usually too narrow, so it needn't be nearer the real one than the gap without."], "values": {"sites": {"Cs": {"Vzz_1e21_V_per_m2": 5.66, "asymmetry": 0.8, "isotope": "133Cs", "quadrupole_coupling_size_MHz": 0.469, "highest_NQR_line_MHz": 0.094}, "Au": {"Vzz_1e21_V_per_m2": -53.8, "asymmetry": 0.0, "Vzz_axis": "along c (towards a neighbouring Se)", "isotope": "197Au", "quadrupole_coupling_size_MHz": 712, "highest_NQR_line_MHz": 356}, "Se": {"Vzz_1e21_V_per_m2": 23.3, "asymmetry": 0.0}}}, "structure": {"cell": {"a": 9.743, "c": 18.889}, "sites": [["Cs", "18e", 0.2891, 0, 0.25], ["Au", "6b", 0, 0, 0], ["Se", "12c", 0, 0, 0.1287]], "relaxed_in": "r²SCAN+rVV10", "starting_structure": "a calculated one, made by putting other elements into a structure from the Materials Project or the Crystallography Open Database and relaxing it with the learned potential PET-OMat"}, "ground_state": {"method": "r²SCAN+rVV10", "program": "dft", "energy_above_hull_meV_per_atom": 0, "magnetic_order": "none"}, "notes_on_the_results": {"notes": ["By Löwdin's projections in the DFT code, Au's d orbitals hold 9.67 electrons, and dxy + dx²−y² − (dxz + dyz)/2 − dz² is +0.22, with z along the axis of Vzz. These counts move charge from anions to cations, so they compare only between sites with like neighbours, and to about 0.03 electron. A positive imbalance makes Vzz more positive, but uneven p orbitals, which aren't counted, often outweigh it.", "The gradient at Au is less sure than the known error says. Those of linear gold(I) were 11 to 38% too small, and those of square-planar gold(III) up to 1.9 mm/s off, most of all where the measured one is near zero."]}, "run_times": {"this_property": ["r²SCAN+rVV10 single point with electric field gradients (12 atoms, 80 k-points): 24 s on 4 vCPUs (Intel Xeon).", "r²SCAN+rVV10 single point (12 atoms, 80 k-points): 59 s on 4 vCPUs (Intel Xeon).", "Together these used 5.5 vCPU-minutes."]}}